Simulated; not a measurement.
{"formula": "YCo3", "space_group": "R-3m", "property": "Bader charges", "method": {"name": "r²SCAN, with Bader's analysis of the density", "program": "our DFT code", "known_error": "In our tests on over 100 crystals, our DFT code's and VASP's mean charges of an element differed by 0.01 e in the median, and by about 0.3 e at most, in perchlorates, where our DFT code's match a calculation with all the electrons."}, "notes": ["Sites are numbered by element in the order of the structure's list, and are given only where an element's atoms differ by 0.05 e or more.", "A Bader charge is not an oxidation state: in a salt it's usually smaller, and in an alloy it also counts how the atoms share the space.", "Our own script averages the atoms' charges, and gives any maximum of the density on a bond between two like atoms of a non-metal or metalloid to those atoms.", "Electrons between the atoms, as in an electride, count as an atom's unless the density has a maximum there.", "The remaining notes are on the crystal's structure and ground state.", "r²SCAN puts the magnetic metals Cr, Fe and Co too low in energy beside many of their compounds, so one that has been made can seem unstable, most of all where that element is among its competing phases.", "r²SCAN can give a metal moments that are too large, or that the real one lacks, and can choose the wrong order."], "structure": {"cell": {"a": 5.036, "c": 24.078}, "sites": [["Y", "3a", 0, 0, 0], ["Y", "6c", 0, 0, 0.142], ["Co", "3b", 0, 0, 0.5], ["Co", "6c", 0, 0, 0.3276], ["Co", "18h", 0.1737, 0.8263, 0.2531]], "relaxed_in": "r²SCAN", "starting_structure": "a measured one from the Crystallography Open Database"}, "values": {"mean_charges_e": {"Y": 1.55, "Co": -0.52}, "charges_of_unlike_sites_e": {"Y1": 1.66, "Y2": 1.49, "Co1": -0.71, "Co2": -0.34, "Co3": -0.54}, "mean_basin_volumes_Å3": {"Y": 14.5, "Co": 14.7}}, "ground_state": {"method": "r²SCAN", "program": "our DFT code", "energy_above_hull_meV_per_atom": 42, "magnetic_order": "ferromagnetic"}, "run_times": {"this_property": ["Our DFT code, r²SCAN single point with Bader charges (12 atoms, 500 k-points, spin-polarised): 29 s on 16 vCPUs (AMD EPYC)."]}}